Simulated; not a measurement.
{"formula": "ZrO2", "crystal": "monoclinic ZrO2", "space_group": "P2_1/c", "property": "how much a point defect lowers the lattice thermal conductivity", "of": {"defect": "a vacancy on O's site", "site": "4e (0.0506, 0.7425, 0.5215)", "charge": 2, "unpaired_electrons": 0, "masses_amu": {"O": 16.0}, "1e20_per_cm3_as_percent_of_the_atoms": 0.12}, "series": ["Defects on O's site in monoclinic ZrO2, at a charge of +2, as scatterers of heat", "A vacancy on O's site in monoclinic ZrO2, at 4e (0.0506, 0.7425, 0.5215), at each charge, as a scatterer of heat", "A vacancy on O's site in different crystals, at a charge of +2, as a scatterer of heat"], "method": {"programs": "VASP 6.6.1 for the forces, phono3py 4.13 for three-phonon scattering and the Boltzmann equation, FourPhonon 1.3 for four-phonon scattering, and our own scripts for the sum over the three lowest branches, isotope scattering (by Tamura's formula), relaxations, force constants and T-matrix", "steps": ["The defect was relaxed in r²SCAN from only 3 starting structures, which ended within 0.01 eV of each other, and the lowest was kept, so a lower structure may have been missed. Its charge and spin were chosen to give a closed shell, and we haven't checked that this charge is the stable one at any Fermi level.", "It was relaxed in r²SCAN in supercells of 72 and 144 sites, and from r²SCAN's structure in HSE06 and in PBEsol in 72, each at that method's own lattice constants, in a uniform background charge. Its distances and stretching constants are given for the large supercell in r²SCAN, and for the small one in the other two.", "In each of those, force constants were calculated for the first neighbours of the vacant site, and for any far-moved or spin-bearing atoms and their neighbours, by moves of ±0.02 Å, with symmetry used for equivalent atoms. In r²SCAN's small supercell that was done for the nearest 13 atoms, out to about the second neighbours, and every method takes the outer ones' part from there. HSE06 and PBEsol take the change from the small supercell to the large one from r²SCAN. Further out, to about 9 Å, the change in the force constants comes from the defect's strain and the pure crystal's third-order constants.", "Each phonon's rate of scattering is the T-matrix's, which holds to all orders for one defect in an endless crystal (after Mingo and others, 2010). It's averaged over the defect's orientations, multiplied by the concentration, and added to the phonon's other rates. A rate that is given for a frequency is a weighted mean over the phonons within about 12% of it, each scaled to it as the fourth power (or within about 20% and as the square, for the pure crystal's). So near a sharp resonance it can be far from the rate at that very frequency. Mass and bonds interfere, so their separate parts don't add up to the whole. A resonance here is a frequency at which one scattering channel's phase shift rises through an odd multiple of π/2, where that channel scatters as strongly as it can. It may be sharp or very broad, and is counted only if the shift goes on by at least 0.1π before it falls back. The shifts are found with the crystal's spectrum smoothed over about 0.2% of its highest frequency, so a resonance that needs a sharper feature of that spectrum, such as a flat band's edge, isn't counted. In 200 tests on coarser grids of frequencies and wavevectors, 96% gave the same result within 3%. In the others the lowest resonance moved by up to 60%, or was found on only one grid.", "The pure crystal was relaxed in each method, at 0 K and with no thermal expansion. HSE06's was relaxed in r²SCAN with the hybrid's change in the forces and stress added, as found in a supercell of 72 atoms.", "Its harmonic force constants come from moving each atom by ±0.02 Å, in r²SCAN in a supercell of 144 atoms. HSE06's and PBEsol's are those, plus the method's own difference from r²SCAN in 72 atoms. Each supercell has one k-point, away from Γ, and a cutoff of 420 eV. The dipoles' long-range part has VASP's Born charges in PBEsol, and the electronic permittivity in r²SCAN from our DFT code. It's multiplied by 1.04 in HSE06 and 0.92 in PBEsol, as fitted to their distant force constants.", "Its third- and fourth-order constants were fitted to the forces in small, randomly shaken supercells, in r²SCAN and in PBEsol. HSE06 has no fit of its own. It takes r²SCAN's, with the third order multiplied by 1.03, the ratio of the two methods' cubic forces in one shaken supercell.", "The conductivity is the lattice's alone, with three-phonon, four-phonon and natural isotope scattering, and is a mean over directions unless one is named. Relaxation times were summed over a mesh of 2,197 wavevectors, except in the three lowest branches, which our own script summed over 6,000 distinct ones that crowd towards Γ. There the three- and four-phonon rates are interpolated, with the three-phonon ones near Γ calculated on meshes two and four times as fine. For longer waves than were calculated, both are taken to fall as the square of the frequency. What the full solution of the Boltzmann equation adds to the relaxation times' result was taken from a mesh of 125 wavevectors, and the tunnelling between branches was added."], "known_error": "This method missed our pass mark against measurements at 300 K. For 11 impurities that give few free carriers, r²SCAN's added thermal resistivity is typically off by a factor of 1.6, either way, where the mark was 1.5. The worst three are off by 2.5 to 3, and the conductivity itself typically by 22%. Of 21 pairs of their samples that differ clearly, 15 are in the right order. A twelfth impurity gave no result. No oxide is in that check. It's much worse for dopants that give free carriers. For five in Si, 3C-SiC and GaN, the measured added resistivity is typically four times r²SCAN's, and can be far more, probably because the carriers' own scattering is left out. So these values aren't those of a crystal with that many free carriers. The change in the force constants is cut off beyond the nearest atoms, in every method alike. Against r²SCAN's own forces for a frozen sound wave, on ten dopants, that put the bonds' part of the scattering off by about 10% in the middle of the acoustic band, and by a typical factor of 1.5 (2.7 at worst) at the lowest frequencies tested, either way. Against published calculations of 12 defects, r²SCAN's added resistivity is within 40% for nine. For three shallow dopants it's about two to four times smaller than theirs, which we haven't explained."}, "results": {"r²SCAN": {"mean_conductivity_at_300_K_without_free_carriers_W_per_m_K": {"pure": 10.9, "1e17 per cm³": 10.9, "1e18 per cm³": 10.8, "1e19 per cm³": 10.6, "1e20 per cm³": 9.11, "1e21 per cm³": 5.33}, "defects_per_cm3_that_lower_it_by": {"a tenth": 5.4e+19, "half": 9.4e+20}, "with_1e20_defects_per_cm3": {"fall_at_300_K_percent": 16, "added_thermal_resistivity_at_300_K_m_K_per_kW": 18, "other_conductivities_W_per_m_K": {"along a, at 300 K": {"pure": 10.6, "with_defects": 8.97}, "along b, at 300 K": {"pure": 12.6, "with_defects": 10.4}, "across a and b, at 300 K": {"pure": 9.39, "with_defects": 7.93}, "at 200 K": {"pure": 17.6, "with_defects": 13.2}, "at 400 K": {"pure": 8.03, "with_defects": 7.09}, "at 600 K": {"pure": 5.47, "with_defects": 5.08}, "with boundaries that limit free paths to 20 nm, at 300 K": {"pure": 5.2, "with_defects": 4.49}, "with boundaries that limit free paths to 100 nm, at 300 K": {"pure": 7.6, "with_defects": 6.29}, "with boundaries that limit free paths to 1000 nm, at 300 K": {"pure": 9.68, "with_defects": 8.0}}, "below_which_half_of_the_heat_is_carried_by_relaxation_times_at_300_K": {"frequency_THz": {"pure": 2.9}, "free_path_nm": {"pure": 27}}, "mean_scattering_rates_of_phonons_at_300_K_per_ns": {"1.5 THz": {"by_the_defects": 2.5, "in_the_pure_crystal": 55}, "2 THz": {"by_the_defects": 7.9, "in_the_pure_crystal": 85}, "3 THz": {"by_the_defects": 88, "in_the_pure_crystal": 170}, "4 THz": {"by_the_defects": 130, "in_the_pure_crystal": 270}, "6 THz": {"by_the_defects": 140, "in_the_pure_crystal": 480}, "8 THz": {"by_the_defects": 140, "in_the_pure_crystal": 680}}}, "lowest_resonance": {"frequency_THz": 5.9}, "the_neighbours_of_the_empty_site": [{"to": "1 O", "distance_Å": 2.23}, {"to": "1 O", "distance_Å": 2.32}, {"to": "2 Zr", "distance_Å": 2.36}, {"to": "1 Zr", "distance_Å": 2.42}, {"to": "1 Zr", "distance_Å": 2.44}, {"to": "1 O", "distance_Å": 2.5}, {"to": "1 O", "distance_Å": 2.51}], "O's_neighbours_in_the_pure_crystal": [{"to": "1 Zr", "distance_Å": 2.15, "stretching_constant_eV_per_Å2": 3.5}, {"to": "1 Zr", "distance_Å": 2.18, "stretching_constant_eV_per_Å2": 3.3}, {"to": "1 Zr", "distance_Å": 2.26, "stretching_constant_eV_per_Å2": 1.2}, {"to": "1 Zr", "distance_Å": 2.26, "stretching_constant_eV_per_Å2": -0.1}, {"to": "1 O", "distance_Å": 2.55, "stretching_constant_eV_per_Å2": 4.5}, {"to": "1 O", "distance_Å": 2.59, "stretching_constant_eV_per_Å2": 4.0}]}, "HSE06": {"mean_conductivity_at_300_K_without_free_carriers_W_per_m_K": {"pure": 10.7, "1e17 per cm³": 10.7, "1e18 per cm³": 10.7, "1e19 per cm³": 10.4, "1e20 per cm³": 8.88, "1e21 per cm³": 5.17}, "defects_per_cm3_that_lower_it_by": {"a tenth": 5e+19, "half": 8.9e+20}, "with_1e20_defects_per_cm3": {"fall_at_300_K_percent": 17, "added_thermal_resistivity_at_300_K_m_K_per_kW": 19, "other_conductivities_W_per_m_K": {"along a, at 300 K": {"pure": 10.7, "with_defects": 8.95}, "along b, at 300 K": {"pure": 12.0, "with_defects": 9.79}, "across a and b, at 300 K": {"pure": 9.44, "with_defects": 7.9}, "at 200 K": {"pure": 17.5, "with_defects": 12.9}, "at 400 K": {"pure": 7.95, "with_defects": 6.97}, "at 600 K": {"pure": 5.42, "with_defects": 5.01}, "with boundaries that limit free paths to 20 nm, at 300 K": {"pure": 5.15, "with_defects": 4.41}, "with boundaries that limit free paths to 100 nm, at 300 K": {"pure": 7.5, "with_defects": 6.13}, "with boundaries that limit free paths to 1000 nm, at 300 K": {"pure": 9.53, "with_defects": 7.78}}, "below_which_half_of_the_heat_is_carried_by_relaxation_times_at_300_K": {"frequency_THz": {"pure": 2.9}, "free_path_nm": {"pure": 27}}, "mean_scattering_rates_of_phonons_at_300_K_per_ns": {"1.5 THz": {"by_the_defects": 2.6, "in_the_pure_crystal": 54}, "2 THz": {"by_the_defects": 8.6, "in_the_pure_crystal": 86}, "3 THz": {"by_the_defects": 100, "in_the_pure_crystal": 170}, "4 THz": {"by_the_defects": 140, "in_the_pure_crystal": 280}, "6 THz": {"by_the_defects": 150, "in_the_pure_crystal": 490}, "8 THz": {"by_the_defects": 140, "in_the_pure_crystal": 690}}}, "lowest_resonance": {"frequency_THz": 5.7}, "the_neighbours_of_the_empty_site": [{"to": "1 O", "distance_Å": 2.24}, {"to": "1 O", "distance_Å": 2.28}, {"to": "1 Zr", "distance_Å": 2.35}, {"to": "1 Zr", "distance_Å": 2.38}, {"to": "2 Zr", "distance_Å": 2.43}, {"to": "1 O", "distance_Å": 2.48}, {"to": "1 O", "distance_Å": 2.52}], "O's_neighbours_in_the_pure_crystal": [{"to": "2 Zr", "distance_Å": 2.16, "stretching_constant_eV_per_Å2": 3.3}, {"to": "1 Zr", "distance_Å": 2.25, "stretching_constant_eV_per_Å2": 1.0}, {"to": "1 Zr", "distance_Å": 2.26, "stretching_constant_eV_per_Å2": -0.5}, {"to": "1 O", "distance_Å": 2.54, "stretching_constant_eV_per_Å2": 4.7}, {"to": "1 O", "distance_Å": 2.58, "stretching_constant_eV_per_Å2": 4.2}]}, "PBEsol": {"mean_conductivity_at_300_K_without_free_carriers_W_per_m_K": {"pure": 10.8, "1e17 per cm³": 10.8, "1e18 per cm³": 10.8, "1e19 per cm³": 10.6, "1e20 per cm³": 9.08, "1e21 per cm³": 5.31}, "defects_per_cm3_that_lower_it_by": {"a tenth": 5.3e+19, "half": 9.3e+20}, "with_1e20_defects_per_cm3": {"fall_at_300_K_percent": 16, "added_thermal_resistivity_at_300_K_m_K_per_kW": 18, "other_conductivities_W_per_m_K": {"along a, at 300 K": {"pure": 10.4, "with_defects": 8.83}, "along b, at 300 K": {"pure": 12.8, "with_defects": 10.5}, "across a and b, at 300 K": {"pure": 9.34, "with_defects": 7.87}, "at 200 K": {"pure": 17.9, "with_defects": 13.4}, "at 400 K": {"pure": 7.98, "with_defects": 7.05}, "at 600 K": {"pure": 5.42, "with_defects": 5.03}, "with boundaries that limit free paths to 20 nm, at 300 K": {"pure": 5.16, "with_defects": 4.45}, "with boundaries that limit free paths to 100 nm, at 300 K": {"pure": 7.55, "with_defects": 6.24}, "with boundaries that limit free paths to 1000 nm, at 300 K": {"pure": 9.64, "with_defects": 7.95}}, "below_which_half_of_the_heat_is_carried_by_relaxation_times_at_300_K": {"frequency_THz": {"pure": 2.8}, "free_path_nm": {"pure": 28}}, "mean_scattering_rates_of_phonons_at_300_K_per_ns": {"1.5 THz": {"by_the_defects": 2.7, "in_the_pure_crystal": 55}, "2 THz": {"by_the_defects": 9.0, "in_the_pure_crystal": 86}, "3 THz": {"by_the_defects": 99, "in_the_pure_crystal": 170}, "4 THz": {"by_the_defects": 120, "in_the_pure_crystal": 270}, "6 THz": {"by_the_defects": 140, "in_the_pure_crystal": 480}, "8 THz": {"by_the_defects": 130, "in_the_pure_crystal": 710}}}, "lowest_resonance": {"frequency_THz": 5.8}, "the_neighbours_of_the_empty_site": [{"to": "1 O", "distance_Å": 2.26}, {"to": "1 O", "distance_Å": 2.31}, {"to": "1 Zr", "distance_Å": 2.35}, {"to": "1 Zr", "distance_Å": 2.37}, {"to": "2 Zr", "distance_Å": 2.41}, {"to": "1 O", "distance_Å": 2.48}, {"to": "1 O", "distance_Å": 2.5}], "O's_neighbours_in_the_pure_crystal": [{"to": "1 Zr", "distance_Å": 2.15, "stretching_constant_eV_per_Å2": 3.6}, {"to": "1 Zr", "distance_Å": 2.17, "stretching_constant_eV_per_Å2": 3.3}, {"to": "1 Zr", "distance_Å": 2.23, "stretching_constant_eV_per_Å2": 1.7}, {"to": "1 Zr", "distance_Å": 2.25, "stretching_constant_eV_per_Å2": 0.0}, {"to": "1 O", "distance_Å": 2.54, "stretching_constant_eV_per_Å2": 4.3}, {"to": "1 O", "distance_Å": 2.58, "stretching_constant_eV_per_Å2": 3.8}]}}, "agreement": "At 300 K, 1e20 of these defects per cm³ lower the mean conductivity by 16% in r²SCAN, 17% in HSE06 and 16% in PBEsol. So the methods agree closely on the added resistivity, whose largest value is 1.08 times the smallest. The lowest resonance is at 5.9 THz in r²SCAN, 5.7 THz in HSE06 and 5.8 THz in PBEsol.", "structure": {"host": {"cell_in_Å": {"r²SCAN": {"a": 5.153, "b": 5.229, "c": 5.327, "β": 99.356}, "HSE06": {"a": 5.146, "b": 5.204, "c": 5.318, "β": 99.431}, "PBEsol": {"a": 5.128, "b": 5.215, "c": 5.293, "β": 99.557}}, "sites_in_r²SCAN": [["Zr", "4e", 0.2237, 0.0419, 0.2903], ["O", "4e", 0.0506, 0.7425, 0.5215], ["O", "4e", 0.4302, 0.1654, 0.6567]], "starting_structure": "a measured one from the Crystallography Open Database"}, "nearby_atoms_in_r²SCAN_in_Å_from_the_empty_site_with_x_along_a_and_y_in_the_plane_of_a_and_b": [["O", -0.36, -2.19, -0.18], ["O", -2.12, 0.46, -0.82], ["Zr", 0.75, -1.59, 1.57], ["Zr", -1.72, 1.23, 1.06], ["Zr", 1.2, 1.68, -1.29], ["Zr", -1.25, -1.13, -1.77], ["O", -0.39, 0.08, 2.46], ["O", 0.39, 0.08, -2.48], ["O", -0.46, 2.58, -0.22], ["O", 1.83, 2.18, 0.69], ["O", 2.39, -0.4, 1.7], ["O", 2.79, 0.45, -0.92], ["O", -2.8, -0.37, 1.74]]}, "notes": {"on all the methods": ["These values are for this defect alone, spread at random, with no clusters or precipitates. The higher concentrations may be far more than the crystal can dissolve.", "A charged defect comes with free carriers or with other defects that balance its charge, and their own scattering is left out, as is any heat that carriers conduct. For a shallow dopant, the free carriers can scatter more than the dopant does.", "The charge's pull on the ions is included only within the supercell. In 16 tests in r²SCAN, carrying it on to 11 Å by Coulomb's law typically raised the added resistivity by about 10% (from −4 to +21%), so it's probably a little low here, unless other charges screen that pull. The rates at the lowest frequencies typically rose by half, and at most nearly threefold, while some others fell. In 56 more tests it moved the lowest resonance by over 10% in about a tenth, and at most by a factor of two.", "Spin–orbit coupling is left out.", "In r²SCAN, the added resistivity at 1e20 per cm³ changes by 1.2% without the finest mesh of wavevectors, by relaxation times, and by 5.1% if the second neighbours' own force constants come from the strain alone.", "One of the pure crystal's shear moduli can be found from its long waves in two ways, which elasticity requires to agree. As speeds of sound, they differ by 9% in r²SCAN, probably from errors in the supercell's most distant force constants. ", "The fit of r²SCAN's third-order constants leaves 11% of the cubic forces unexplained, against 3 to 6% in most of our crystals, so the pure crystal's scattering is less sure.", "The pure crystal's own force constants and scattering rates were calculated once beforehand, in 842 core-hours, which the runs below leave out.", "VASP prints its BRMIX warning once in a charged cell's first, rough run, since that starts from neutral atoms' density. That one is harmless."]}, "run_times": ["r²SCAN relaxation in VASP, 3 runs (71 atoms): 911 to 1,378 s each on 16 vCPUs (AMD EPYC).", "r²SCAN force constants in VASP, 3 runs (71 atoms): 1,106 to 4,534 s each on 16 vCPUs (AMD EPYC, Intel Xeon).", "the change in the force constants, and the supercell's stability, 4 runs: 2 s each on 4 vCPUs (AMD EPYC, Intel Xeon).", "r²SCAN relaxation in VASP, 2 runs (143 atoms): 644 to 1,716 s each on 32 vCPUs (AMD EPYC, Intel Xeon).", "r²SCAN force constants in VASP, 9 runs (143 atoms): 1,202 to 2,294 s each on 32 vCPUs (AMD EPYC, Intel Xeon).", "the T-matrix, and the Boltzmann equation in phono3py, 3 runs: 145 to 211 s each on 16 vCPUs (AMD EPYC, Intel Xeon).", "the scattering's phase shifts, for any resonances, 3 runs: 58 to 80 s each on 16 vCPUs (AMD EPYC, Intel Xeon).", "HSE06 relaxation in VASP (71 atoms): 1,315 s on 32 vCPUs (AMD EPYC).", "HSE06 force constants in VASP, 5 runs (71 atoms): 2,171 to 2,723 s each on 32 vCPUs (AMD EPYC).", "PBEsol relaxation in VASP (71 atoms): 606 s on 16 vCPUs (AMD EPYC).", "PBEsol force constants in VASP (71 atoms): 2,939 s on 16 vCPUs (AMD EPYC)."]}